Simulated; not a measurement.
{"formula": "CuAu5Si", "space_group": "P4/mmm", "property": "electric field gradients and quadrupole couplings", "method": {"name": "r²SCAN", "program": "dft", "known_error": "These runs use's own PAW data, which differ from the ground state's."}, "notes": ["The gradients are for atoms at rest. Vzz is the tensor's principal value of largest size. A coupling is the size of eQVzz/h, for the isotope's tabulated quadrupole moment Q (Stone, IAEA, INDC(NDS)-0833, 2021). A site's number counts its element's sites in the structure's order.", "Spin–orbit coupling is left out, which can move the gradients at and beside Au. In our tests it moved some heavy elements' by next to nothing, and Bi's in Bi₂Se₃ by over half."], "caution": "Some of these results are doubtful; see the notes after them.", "values": {"sites": {"Cu": {"Vzz_1e21_V_per_m2": 0.54, "asymmetry": 0.0, "isotope": "63Cu", "quadrupole_coupling_size_MHz": 2.89, "highest_NQR_line_MHz": 1.44}, "Au1": {"Vzz_1e21_V_per_m2": 1.04, "asymmetry": 0.0, "Vzz_axis": "along c", "isotope": "197Au", "quadrupole_coupling_size_MHz": 13.8, "highest_NQR_line_MHz": 6.9}, "Au2": {"Vzz_1e21_V_per_m2": 5.06, "asymmetry": 0.65, "Vzz_axis": "at right angles to c", "isotope": "197Au", "quadrupole_coupling_size_MHz": 66.9, "highest_NQR_line_MHz": 35.7}, "Si": {"Vzz_1e21_V_per_m2": 1.92, "asymmetry": 0.0}}}, "structure": {"cell": {"a": 4.145, "c": 6.859}, "sites": [["Cu", "1a", 0, 0, 0], ["Au", "1c", 0.5, 0.5, 0], ["Au", "4i", 0, 0.5, 0.2837], ["Si", "1d", 0.5, 0.5, 0.5]], "relaxed_in": "r²SCAN", "starting_structure": "a calculated one from the Open Quantum Materials Database"}, "ground_state": {"method": "r²SCAN", "program": "dft", "energy_above_hull_meV_per_atom": 33, "magnetic_order": "none"}, "notes_on_the_results": {"notes": ["At Au1, a coarser mesh of k-points changes the gradient by 14%.", "By Löwdin's projections in the DFT code, Au1's d orbitals hold 9.73 electrons, and dxy + dx²−y² − (dxz + dyz)/2 − dz² is +0.03, with z along the axis of Vzz; Au2's d orbitals hold 9.68 electrons, and dxy + dx²−y² − (dxz + dyz)/2 − dz² is −0.10, with z along the axis of Vzz. These counts move charge from anions to cations, so they compare only between sites with like neighbours, and to about 0.03 electron. A positive imbalance makes Vzz more positive, but uneven p orbitals, which aren't counted, often outweigh it.", "The gradient at Au1 and Au2 is less sure than the known error says. Those of linear gold(I) were 11 to 38% too small, and those of square-planar gold(III) up to 1.9 mm/s off, most of all where the measured one is near zero.", "At Cu and Si, a coarser mesh of k-points may change the gradient by up to a quarter, or by 0.04 × 10²¹ V/m² where it is small."]}, "run_times": {"this_property": ["r²SCAN single point with electric field gradients (7 atoms, 3,200 k-points): 1.9 min on 4 vCPUs (Intel Xeon).", "r²SCAN single point with electric field gradients on a coarser k-mesh as a check (7 atoms, 1,536 k-points): 44 s on 4 vCPUs (Intel Xeon).", "r²SCAN single point (7 atoms, 720 k-points): 23 s on 4 vCPUs (AMD EPYC).", "Together these used 12 vCPU-minutes."]}}